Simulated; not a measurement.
{"formula": "NiPd6In5", "space_group": "Immm", "property": "orbital make-up of the electronic states", "method": {"name": "r²SCAN, with Löwdin's projections of the states", "program": "our DFT code", "known_error": "In our tests on 61 crystals, our DFT code and VASP agreed within 0.05 eV on a centre and 1 point on a share nine times in ten, but another choice of orbitals often changes a share by 10 to 60% of itself, and typically moves a centre by 0.1 eV, or by 0.3 for an early metal's d and 0.7 for a metal's p."}, "notes": ["Our DFT code projects the states on free atoms' orbitals, made orthogonal by Löwdin's method, and our own script averages over energy, so counts and shares are approximate.", "A shell's centre is the mean energy of the middle 80% of its filled states, over all its element's atoms, and its marks are the means around their 10% and 90% points. Its count includes its share of the bonds, so a formally empty shell has one too.", "Energies are from the Fermi level, and states are counted down to −12 eV, or −17 for In 5s and In 5p. A shell may have gaps between its marks, so its centre is a mean and needn't be a level. Weight in a distant band can pull a mark far out, and the centre too.", "Densities of states are of both spins, and are converged to about 5%, except beside narrow peaks and in dips. Those at the Fermi level are averaged over about 0.1 eV, so beside a steep edge they take in its tail.", "The rest of the states lies in shells that aren't named, such as most elements' outer s, or in no orbital, as between the atoms. Most metals' empty p shells aren't projected on, so their neighbours' counts and shares take in part of that weight.", "These states are calculated without spin–orbit coupling, which would split In 5p.", "The remaining notes are on the crystal's structure and ground state.", "r²SCAN can give a metal moments that are too large, or that the real one lacks, and can choose the wrong order."], "values": {"filled_shells": {"Ni 3d": {"electrons_per_atom": 8.8, "centre_eV": -1.39, "lower_mark_eV": -3.3, "upper_mark_eV": -0.4}, "Pd 4d": {"electrons_per_atom": 9.4, "centre_eV": -3.29, "lower_mark_eV": -4.8, "upper_mark_eV": -1.8}, "In 5s": {"electrons_per_atom": 1.0, "centre_eV": -6.74, "lower_mark_eV": -9.0, "upper_mark_eV": -2.3}, "In 5p": {"electrons_per_atom": 2.1, "centre_eV": -3.86, "lower_mark_eV": -7.5, "upper_mark_eV": -0.6}}, "states_at_the_fermi_level_per_eV_per_atom": 0.39, "mean_states_per_eV_per_atom_in_ranges_from_the_fermi_level": {"−1.5 to 0 eV": 0.74, "−0.3 to 0 eV": 0.47, "0 to 0.3 eV": 0.42, "0 to 1.5 eV": 0.32}, "shares_at_the_fermi_level_percent": {"In 5p": 30, "Pd 4d": 27, "Ni 3d": 25, "In 5s": 8, "the rest": 9}, "states_at_the_fermi_level_per_eV_per_atom_of_its_element": {"Ni 3d": 1.19, "Pd 4d": 0.21, "In 5s": 0.078, "In 5p": 0.29}}, "structure": {"cell": {"a": 4.515, "b": 6.523, "c": 13.593}, "sites": [["Ni", "2a", 0, 0, 0], ["Pd", "4h", 0, 0.251, 0.5], ["Pd", "8l", 0, 0.2453, 0.1632], ["In", "2d", 0.5, 0, 0.5], ["In", "4i", 0, 0, 0.332], ["In", "4j", 0.5, 0, 0.1601]], "relaxed_in": "r²SCAN", "starting_structure": "a calculated one from the Alexandria database"}, "ground_state": {"method": "r²SCAN", "program": "our DFT code", "energy_above_hull_meV_per_atom": 67, "magnetic_order": "antiferromagnetic"}, "notes_on_the_results": {"notes": ["Within 1.5 eV of the Fermi level the density of states, per eV and atom and averaged over about 0.1 eV, is highest (1.16) at −1.35 eV. It stays above half of that from −1.53 to −0.23 eV, which reaches beyond those 1.5 eV. Within 1.5 eV of the Fermi level it is lowest (0.25) at +1.25 eV."]}, "run_times": {"this_property": ["Our DFT code, r²SCAN single point with density of states (24 atoms, 144 k-points, 968-point k-mesh for the density of states, spin-polarised): 6.5 min on 16 vCPUs (Intel Xeon)."]}}